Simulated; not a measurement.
{"material": "Im-3m Ta(110) on P-62m TaN(11-20)", "family": "joints between two conductors", "design": {"substrate": "TaN", "film": "Ta", "fit": 1}, "method": "One abrupt interface between two stoichiometric slabs in vacuum, at 0 K, with the film strained to the substrate. Indices are on the axes of each space group's standard setting. Each crystal was relaxed beforehand in r²SCAN+rVV10 in VASP. The learned potential PET-MAD ranked its faces and endings, and with D3 chose the arrangement, and but for magnetic metals and some other magnets set the film's thinning and inner displacements and each slab's far face, which DFT holds as they are. r²SCAN+rVV10 in our DFT code (PAW, 480 eV, dipole correction) relaxed up to 6 Å on each side of the interface, and the same atoms of each slab alone, for up to three pairs of endings. The values are those of the pair with the highest work of separation less the cost of its two cuts, which is the potential's. That pair's bare substrate is then looked up in a table, made once beforehand, of the slabs that this library's calculations relaxed for the same cut of that face. The lowest in the same cell and on the same k-mesh is taken, unless one on another mesh, or in a smaller cell that tiles this one, is clearly lower. Any with more paired anions is passed over. The table's slab is run as it stands, in this cell and on this k-mesh, and here it's 0.44 J/m² lower than the search's own. So the work of separation, the substrate's bare levels and the contact potential are that slab's. The bare film is the search's own, and may not be its lowest.", "check_against_measurements": {"summary": "The works were compared with published values for 30 pairs. The 6 pairs of solid elements, whose values rest on estimated surface energies, were 0.27 J/m² off (root mean square), but the 24 of a metal on a carbide, nitride or boride, mostly measured as liquid drops and then raised by 28% (the median by which the solid metals' calculated surface energies exceed their liquids' measured surface tensions), were 1.3 J/m² too high on average, and their differences hardly beat predicting none (1.15 against 1.26 J/m²). The work functions of 41 faces, nearly all of elements, were 0.31 eV off, and 0.11 eV too low on average. Works between other compounds, and the distance, are unchecked. About a fifth of the library was added after this comparison: most of its magnets, ordered alloys and semimetals, every crystal of over 24 atoms, and those with Pr, Nd or a noble gas.", "properties": {"work of separation": {"bar": "missed, with an error in a change of 1.18 J/m², against a bar of 0.45 and 1.44 for predicting no change", "least_change_taken_as_resolved": "1.45 J/m²"}, "contact potential": {"bar": "missed, with an error in a change of 0.41 eV, against a bar of 0.30 and 0.82 for predicting no change", "least_change_taken_as_resolved": "0.45 eV"}}}, "warnings": ["Nothing tests how far the two crystals would react in time, or whether this interface could be grown. Other faces, endings or oxygen contents can give very different values."], "caution": "Some of these results are doubtful; see the notes after them.", "substrate": {"formula": "TaN", "space_group": "P-62m", "lattice_lengths_A": [5.193, 5.193, 2.905], "face": "(11-20)", "cells_in_the_ending": 1, "outer_planes_before_relaxing": "N₂, N at 0.5 Å, Ta₃ at 1.0 Å, N₂ at 2.6 Å", "on_the_relaxed_bare_face": "each element's outermost atom lies at a depth of 0.0 Å for N and 0.6 Å for Ta", "bare_work_function_eV": 5.07}, "film": {"formula": "Ta", "space_group": "Im-3m", "lattice_lengths_A": [3.294, 3.294, 3.294], "face": "(110)", "cells_in_the_ending": 1, "outer_planes_before_relaxing": "Ta, Ta at 2.3 Å", "note": "The lattice lengths are the unstrained crystal's, and the bare levels the strained film's.", "bare_work_function_eV": 4.93}, "fit": "10 cells of Ta(110) on 3 of TaN(11-20), with [1-1-5] along [0001], in 78.4 Å² and 140 atoms; the film is strained by +3.0% and −0.9% in the plane and −1.1% along its normal", "values": {"work_of_separation_J_per_m2": null, "shortest_distance_across_A": 2.03, "contact_potential_eV": -0.14}, "standard_errors": {}, "definitions": {"work_of_separation_J_per_m2": "The energy to part the interface into two relaxed slabs, with the film still strained.", "shortest_distance_across_A": "The shortest distance between an atom of the substrate and one of the film.", "contact_potential_eV": "The film's work function less the substrate's, on the bare faces that join."}, "search": ["TaN ends, before relaxing and in one cell of its face, in N₂, N at 0.5 Å, Ta₃ at 1.0 Å, N₂ at 2.6 Å"], "other_endings": [], "bonding": "shortest distance across 2.03 Å (Ta–N, the film's atom first); contacts within 1.17 times their covalent radii and 0.7 Å of both atoms' shortest: Ta–N 23.0 per nm² at 2.03–2.48 Å", "structure": {"cell_A": [[-8.715, 0.0, 0.0], [-2.905, -8.994, 0.0], [0.0, 0.0, 35.84]], "symbols": "Ta Ta Ta N N N Ta Ta Ta N N N Ta Ta Ta N N N Ta Ta Ta N N N Ta Ta Ta N N N Ta Ta Ta N N N Ta Ta Ta N N N Ta Ta Ta N N N Ta Ta Ta N N N Ta Ta Ta N N N Ta Ta Ta N N N Ta Ta Ta N N N Ta Ta Ta N N N Ta Ta Ta N N N Ta Ta Ta N N N Ta Ta Ta Ta Ta Ta Ta Ta Ta Ta Ta Ta Ta Ta Ta Ta Ta Ta Ta Ta Ta Ta Ta Ta Ta Ta Ta Ta Ta Ta Ta Ta Ta Ta Ta Ta Ta Ta Ta Ta Ta Ta Ta Ta Ta Ta Ta Ta Ta Ta", "substrate_atoms": 90, "positions_from_the_learned_potential_A": [[-8.71, -8.98, 6.76], [-7.26, -2.97, 7.11], [-7.26, -6.0, 7.12], [-8.71, -4.48, 7.02], [-8.72, -1.59, 7.96], [-8.71, -7.39, 7.96], [-8.72, -4.5, 9.4], [-7.26, -7.5, 9.56], [-7.26, -1.49, 9.56], [-8.71, -8.99, 10.12], [-8.71, -6.21, 10.51], [-8.71, -2.78, 10.5], [-8.71, -8.99, 12.12], [-7.26, -3.0, 12.12], [-7.26, -6.0, 12.12], [-8.71, -4.5, 12.68], [-8.71, -1.77, 13.14], [-8.71, -7.23, 13.14], [-8.71, -4.51, 14.7], [-7.26, -7.51, 14.73], [-7.26, -1.5, 14.72], [-5.81, -0.0, 15.33], [-8.71, -6.27, 15.71], [-8.7, -2.74, 15.69], [-8.7, -8.98, 17.4], [-7.24, -3.02, 17.28], [-7.27, -6.01, 17.3], [-8.71, -4.53, 17.84], [-8.62, -1.81, 18.26], [-8.82, -7.12, 18.35], [-5.81, -8.98, 6.76], [-4.36, -2.97, 7.11], [-4.36, -6.0, 7.12], [-5.81, -4.48, 7.02], [-5.81, -1.59, 7.96], [-5.81, -7.39, 7.96], [-5.81, -4.5, 9.4], [-4.36, -7.5, 9.56], [-4.36, -1.49, 9.56], [-5.81, -8.99, 10.12], [-5.81, -6.21, 10.51], [-5.81, -2.78, 10.5], [-5.81, -8.99, 12.12], [-4.36, -3.0, 12.12], [-4.36, -6.0, 12.12], [-5.81, -4.5, 12.68], [-5.81, -1.77, 13.14], [-5.81, -7.23, 13.14], [-5.81, -4.5, 14.72], [-4.36, -7.51, 14.73], [-4.36, -1.49, 14.73], [-2.91, -0.0, 15.34], [-5.82, -6.26, 15.74], [-5.8, -2.75, 15.73], [-2.92, -0.04, 17.4], [-4.35, -3.0, 17.3], [-4.38, -6.0, 17.29], [-5.82, -4.5, 18.05], [-5.79, -1.77, 18.43], [-5.83, -7.23, 18.43], [-2.9, -8.98, 6.76], [-1.45, -2.97, 7.11], [-10.17, -6.0, 7.12], [-2.9, -4.48, 7.02], [-2.91, -1.59, 7.96], [-2.9, -7.39, 7.96], [-2.9, -4.5, 9.4], [-10.16, -7.5, 9.56], [-1.45, -1.49, 9.56], [-11.62, -8.99, 10.12], [-2.9, -6.21, 10.51], [-2.9, -2.78, 10.5], [-2.9, -8.99, 12.12], [-1.45, -3.0, 12.12], [-10.17, -6.0, 12.12], [-2.9, -4.5, 12.68], [-2.9, -1.77, 13.14], [-2.9, -7.23, 13.14], [-2.91, -4.5, 14.71], [-10.17, -7.51, 14.71], [-1.45, -1.49, 14.72], [-0.0, -0.0, 15.32], [-2.92, -6.26, 15.7], [-2.91, -2.74, 15.71], [-8.72, -0.01, 17.38], [-1.43, -3.03, 17.24], [-10.2, -5.99, 17.24], [-2.92, -4.49, 17.84], [-2.8, -1.91, 18.37], [-3.0, -7.2, 18.27], [-4.51, -8.54, 29.08], [-0.01, -0.0, 26.9], [-4.51, -8.55, 24.55], [-0.01, -0.0, 22.23], [-4.46, -8.26, 19.89], [-3.06, -4.05, 29.08], [-1.46, -4.5, 26.9], [-3.06, -4.05, 24.55], [-1.46, -4.5, 22.23], [-3.02, -4.11, 19.86], [-2.19, -6.75, 29.08], [-9.3, -7.2, 26.9], [-2.19, -6.75, 24.55], [-9.24, -7.22, 22.3], [-10.62, -6.93, 19.96], [-7.12, -0.45, 29.08], [-5.53, -0.9, 26.9], [-7.12, -0.46, 24.55], [-5.55, -0.93, 22.27], [-7.14, -0.7, 19.91], [-0.73, -2.25, 29.08], [-7.85, -2.7, 26.9], [-0.73, -2.26, 24.55], [-7.91, -2.7, 22.23], [-1.0, -2.04, 19.95], [-8.58, -4.95, 29.08], [-6.98, -5.4, 26.9], [-8.58, -4.95, 24.55], [-6.97, -5.39, 22.26], [-8.61, -4.87, 19.86], [-7.71, -7.65, 29.08], [-6.11, -8.1, 26.9], [-7.7, -7.65, 24.55], [-6.07, -8.07, 22.27], [-7.56, -7.63, 19.91], [-6.25, -3.15, 29.08], [-4.65, -3.6, 26.9], [-6.25, -3.15, 24.55], [-4.66, -3.61, 22.25], [-6.23, -3.25, 19.99], [-5.38, -5.85, 29.08], [-3.78, -6.3, 26.9], [-5.38, -5.85, 24.55], [-3.72, -6.3, 22.23], [-5.41, -5.73, 19.99], [-3.93, -1.35, 29.08], [-2.33, -1.8, 26.9], [-3.93, -1.36, 24.55], [-2.39, -1.78, 22.3], [-4.06, -1.36, 19.91]], "relaxed_positions_A": [[-8.71, -8.98, 6.76], [-7.26, -2.97, 7.11], [-7.26, -6.0, 7.12], [-8.71, -4.48, 7.02], [-8.72, -1.59, 7.96], [-8.71, -7.39, 7.96], [-8.72, -4.5, 9.4], [-7.26, -7.5, 9.56], [-7.26, -1.49, 9.56], [-8.71, -8.99, 10.12], [-8.71, -6.21, 10.51], [-8.71, -2.78, 10.5], [-8.71, -8.99, 12.12], [-7.26, -3.0, 12.12], [-7.26, -6.0, 12.12], [-8.71, -4.5, 12.68], [-8.71, -1.77, 13.14], [-8.71, -7.23, 13.14], [-8.71, -4.5, 14.71], [-7.26, -7.5, 14.73], [-7.26, -1.49, 14.72], [-5.81, -0.0, 15.29], [-8.72, -6.27, 15.72], [-8.7, -2.73, 15.7], [-8.72, -8.99, 17.36], [-7.24, -3.01, 17.3], [-7.28, -6.03, 17.32], [-8.68, -4.52, 17.82], [-8.64, -1.78, 18.26], [-8.83, -7.14, 18.34], [-5.81, -8.98, 6.76], [-4.36, -2.97, 7.11], [-4.36, -6.0, 7.12], [-5.81, -4.48, 7.02], [-5.81, -1.59, 7.96], [-5.81, -7.39, 7.96], [-5.81, -4.5, 9.4], [-4.36, -7.5, 9.56], [-4.36, -1.49, 9.56], [-5.81, -8.99, 10.12], [-5.81, -6.21, 10.51], [-5.81, -2.78, 10.5], [-5.81, -8.99, 12.12], [-4.36, -3.0, 12.12], [-4.36, -6.0, 12.12], [-5.81, -4.5, 12.68], [-5.81, -1.77, 13.14], [-5.81, -7.23, 13.14], [-5.81, -4.5, 14.72], [-4.36, -7.5, 14.72], [-4.36, -1.5, 14.73], [-2.91, -0.0, 15.3], [-5.82, -6.26, 15.74], [-5.8, -2.74, 15.74], [-2.9, -0.01, 17.36], [-4.34, -2.97, 17.32], [-4.38, -5.99, 17.31], [-5.81, -4.5, 18.02], [-5.79, -1.76, 18.44], [-5.83, -7.23, 18.44], [-2.9, -8.98, 6.76], [-1.45, -2.97, 7.11], [-10.17, -6.0, 7.12], [-2.9, -4.48, 7.02], [-2.91, -1.59, 7.96], [-2.9, -7.39, 7.96], [-2.9, -4.5, 9.4], [-10.16, -7.5, 9.56], [-1.45, -1.49, 9.56], [-11.62, -8.99, 10.12], [-2.9, -6.21, 10.51], [-2.9, -2.78, 10.5], [-2.9, -8.99, 12.12], [-1.45, -3.0, 12.12], [-10.17, -6.0, 12.12], [-2.9, -4.5, 12.68], [-2.9, -1.77, 13.14], [-2.9, -7.23, 13.14], [-2.91, -4.5, 14.71], [-10.17, -7.51, 14.71], [-1.45, -1.49, 14.71], [-0.0, -0.0, 15.26], [-2.92, -6.27, 15.7], [-2.9, -2.73, 15.71], [-8.72, -0.0, 17.31], [-1.42, -3.01, 17.26], [-10.2, -5.98, 17.26], [-2.94, -4.48, 17.82], [-2.79, -1.86, 18.34], [-2.98, -7.22, 18.26], [-4.5, -8.54, 29.07], [-0.0, 0.0, 26.89], [-4.5, -8.54, 24.55], [-0.0, 0.0, 22.26], [-4.47, -8.28, 19.92], [-3.05, -4.04, 29.07], [-1.45, -4.49, 26.89], [-3.05, -4.05, 24.55], [-1.45, -4.5, 22.3], [-2.95, -4.21, 19.88], [-2.18, -6.74, 29.07], [-9.3, -7.19, 26.89], [-2.18, -6.75, 24.55], [-9.24, -7.21, 22.32], [-10.64, -6.94, 19.98], [-7.12, -0.44, 29.07], [-5.52, -0.9, 26.89], [-7.12, -0.45, 24.55], [-5.53, -0.9, 22.29], [-7.15, -0.7, 19.92], [-0.73, -2.24, 29.07], [-7.84, -2.69, 26.89], [-0.73, -2.25, 24.55], [-7.89, -2.71, 22.26], [-0.98, -2.04, 19.97], [-8.57, -4.94, 29.07], [-6.97, -5.39, 26.89], [-8.57, -4.95, 24.55], [-6.96, -5.4, 22.28], [-8.67, -4.78, 19.88], [-7.7, -7.64, 29.07], [-6.1, -8.09, 26.89], [-7.7, -7.64, 24.55], [-6.1, -8.09, 22.3], [-7.55, -7.64, 19.9], [-6.25, -3.14, 29.07], [-4.65, -3.59, 26.89], [-6.25, -3.15, 24.55], [-4.66, -3.59, 22.27], [-6.2, -3.24, 20.02], [-5.38, -5.84, 29.07], [-3.78, -6.29, 26.89], [-5.38, -5.85, 24.55], [-3.73, -6.28, 22.26], [-5.42, -5.75, 20.02], [-3.92, -1.34, 29.07], [-2.32, -1.79, 26.89], [-3.92, -1.35, 24.55], [-2.38, -1.79, 22.32], [-4.07, -1.36, 19.9]], "largest_force_eV_per_A": 0.058}, "notes_on_the_results": {"warnings": ["Alone, the slab of TaN has rearranged, moving an atom of Ta by 1.5 Å. Its bare levels are that slab's, and the work is measured against it.", "The method joins the film to the table's slab again only where under 0.5 J/m² of work is left, so this joined cell is the search's own, and may not be the lowest. A lower one would have a higher work, and could have another line-up and dipole.", "The comparison with measurements had each search's own bare slabs and joined cell, so it doesn't test a work that is found this way."], "why_null": "Values of work_of_separation_J_per_m2 that aren't known to be sound are left out."}, "run_times": ["structure search with the learned potential PET-MAD and D3 (140 atoms): 163 s on 16 vCPUs (AMD EPYC).", "r²SCAN+rVV10 relaxation of a slab in our DFT code, 3 runs (50 to 140 atoms): 42 to 165 s each on 16 vCPUs (AMD EPYC).", "r²SCAN+rVV10 single point of a slab in our DFT code, 3 runs (50 to 140 atoms): 56 to 267 s each on 16 vCPUs (AMD EPYC, Intel Xeon).", "r²SCAN+rVV10 single point of the table's slab in our DFT code (90 atoms): 121 s on 16 vCPUs (Intel Xeon)."]}